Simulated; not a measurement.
{"series": "A free film of HfO2 with faces that come from the fluorite cube's {100}, 6 layers of cations thick, at its crystal's own lattice, with 2 × (O replaced by NH) on each face of the cell", "what_changes": "the phase and its face", "about": "These values are gathered from the members' own records, and the series may have further members that aren't given here. A pair of members is compared in the methods that have both. The methods disagree on it if two put it in opposite orders, each by more than any stated margin, and it's otherwise too close to tell if one is within that margin. Signs are counted likewise. A percentage is null where the mean size is within the margin. Agreement between methods doesn't show that they're right.", "quantities": [{"quantity": "the mean surface energy of its two faces, against free NH3 and H2O at 0 K, in J/m²", "methods_and_checks": ["Single points, in VASP unless another code is named, on r²SCAN+rVV10 structures that the learned potential PET-MAD searched, at 0 K with static nuclei. One-shot HSE06 is HSE06's energy and levels on r²SCAN+rVV10's orbitals, without self-consistency. It hasn't been checked against measurements. A search with twice the effort, from another seed, found a lower form, by over 0.02 J/m², in 3 of 34 films with an ending or moved ions that keep their phase. The largest gain was 0.09 J/m², or 8% of their mean surface energy. The records give the forms so found, but a film with no such start may have missed as much."], "members": [{"member": "antipolar orthorhombic (Pbca), (100)", "note": "The bare film that its change counts from is only metastable, 0.37 J/m² over one that has left the phase, in r²SCAN+rVV10.", "r²SCAN+rVV10": 3.457, "r²SCAN": 3.236, "PBEsol": 2.881, "LDA": 3.062, "one-shot HSE06": 2.941, "HSE06": 2.931}, {"member": "monoclinic (P2₁/c), (001)", "r²SCAN+rVV10": 3.27, "r²SCAN": 3.054, "PBEsol": 2.804, "LDA": 3.058, "one-shot HSE06": 2.777, "HSE06": 2.77}, {"member": "monoclinic (P2₁/c), (010)", "r²SCAN+rVV10": 3.053, "r²SCAN": 2.871, "PBEsol": 2.614, "LDA": 2.841, "one-shot HSE06": 2.614, "HSE06": 2.609}, {"member": "monoclinic (P2₁/c), (100)", "r²SCAN+rVV10": 3.18, "r²SCAN": 2.984, "PBEsol": 2.667, "LDA": 2.862, "one-shot HSE06": 2.722, "HSE06": 2.716}, {"member": "polar orthorhombic (Pca2₁), (001)", "note": "It has left its phase, as it was cut, and its middle fits the monoclinic (P2₁/c) crystal."}, {"member": "polar orthorhombic (Pca2₁), (010)", "note": "The bare film that its change counts from is only metastable, 0.44 J/m² over one that has left the phase, in r²SCAN+rVV10.", "r²SCAN+rVV10": 3.415, "r²SCAN": 3.202, "PBEsol": 2.846, "LDA": 3.026, "one-shot HSE06": 2.916, "HSE06": 2.907}, {"member": "polar orthorhombic (Pca2₁), (100)", "note": "The bare film that its change counts from is only metastable, 0.06 J/m² over one that has left the phase, in r²SCAN+rVV10.", "r²SCAN+rVV10": 3.339, "r²SCAN": 3.11, "PBEsol": 2.841, "LDA": 3.084, "one-shot HSE06": 2.809, "HSE06": 2.8}, {"member": "tetragonal (P4₂/nmc), (001)", "note": "A film that we count as having left this phase is 0.11 J/m² lower in r²SCAN+rVV10. Any faces with which it leaves its phase are passed over, so its faces needn't be those that it has at other thicknesses. The bare film that its change counts from is only metastable, 0.19 J/m² over one that has left the phase, in r²SCAN+rVV10.", "r²SCAN+rVV10": 3.144, "r²SCAN": 2.914, "PBEsol": 2.751, "LDA": 3.007, "one-shot HSE06": 2.672, "HSE06": 2.665}, {"member": "tetragonal (P4₂/nmc), (110)", "note": "A film that we count as having left this phase is 0.53 J/m² lower in r²SCAN+rVV10. Any faces with which it leaves its phase are passed over, so its faces needn't be those that it has at other thicknesses.", "r²SCAN+rVV10": 3.388, "r²SCAN": 3.156, "PBEsol": 2.901, "LDA": 3.18, "one-shot HSE06": 2.876, "HSE06": 2.869}], "agreement": {"margin": 0.02, "all methods": {"on_each_member's_sign": {"agree": 8, "disagree": 0}, "on_each_pair's_order": {"agree": 20, "disagree": 6, "too_close_to_tell": 2}}, "r²SCAN against r²SCAN+rVV10": {"on_each_member's_sign": {"agree": 8, "disagree": 0}, "on_each_pair's_order": {"agree": 28, "disagree": 0}, "mean_difference": -0.215, "mean_absolute_difference_as_percent_of_the_mean_size": 6.5, "mean_absolute_difference_in_changes_between_members_as_percent_of_their_mean_size": 11.8}, "PBEsol against r²SCAN+rVV10": {"on_each_member's_sign": {"agree": 8, "disagree": 0}, "on_each_pair's_order": {"agree": 24, "disagree": 2, "too_close_to_tell": 2}, "mean_difference": -0.493, "mean_absolute_difference_as_percent_of_the_mean_size": 15.0, "mean_absolute_difference_in_changes_between_members_as_percent_of_their_mean_size": 42.7}, "LDA against r²SCAN+rVV10": {"on_each_member's_sign": {"agree": 8, "disagree": 0}, "on_each_pair's_order": {"agree": 20, "disagree": 6, "too_close_to_tell": 2}, "mean_difference": -0.266, "mean_absolute_difference_as_percent_of_the_mean_size": 8.1, "mean_absolute_difference_in_changes_between_members_as_percent_of_their_mean_size": 63.0}, "one-shot HSE06 against r²SCAN+rVV10": {"on_each_member's_sign": {"agree": 8, "disagree": 0}, "on_each_pair's_order": {"agree": 28, "disagree": 0}, "mean_difference": -0.49, "mean_absolute_difference_as_percent_of_the_mean_size": 14.9, "mean_absolute_difference_in_changes_between_members_as_percent_of_their_mean_size": 21.6}, "HSE06 against r²SCAN+rVV10": {"on_each_member's_sign": {"agree": 8, "disagree": 0}, "on_each_pair's_order": {"agree": 28, "disagree": 0}, "mean_difference": -0.497, "mean_absolute_difference_as_percent_of_the_mean_size": 15.2, "mean_absolute_difference_in_changes_between_members_as_percent_of_their_mean_size": 22.6}}}, {"quantity": "the film's energy over the compound's usual crystal, against free NH3 and H2O at 0 K, in meV per cation", "methods_and_checks": ["Single points, in VASP unless another code is named, on r²SCAN+rVV10 structures that the learned potential PET-MAD searched, at 0 K with static nuclei. One-shot HSE06 is HSE06's energy and levels on r²SCAN+rVV10's orbitals, without self-consistency. It hasn't been checked against measurements. A search with twice the effort, from another seed, found a lower form, by over 0.02 J/m², in 3 of 34 films with an ending or moved ions that keep their phase. The largest gain was 0.09 J/m², or 8% of their mean surface energy. The records give the forms so found, but a film with no such start may have missed as much."], "members": [{"member": "antipolar orthorhombic (Pbca), (100)", "note": "The bare film that its change counts from is only metastable, 0.37 J/m² over one that has left the phase, in r²SCAN+rVV10.", "r²SCAN+rVV10": 969.7, "r²SCAN": 929.2, "PBEsol": 830.3, "LDA": 866.5, "one-shot HSE06": 861.4, "HSE06": 859.6}, {"member": "monoclinic (P2₁/c), (001)", "r²SCAN+rVV10": 896.8, "r²SCAN": 837.6, "PBEsol": 769.0, "LDA": 838.8, "one-shot HSE06": 761.5, "HSE06": 759.6}, {"member": "monoclinic (P2₁/c), (010)", "r²SCAN+rVV10": 836.8, "r²SCAN": 786.8, "PBEsol": 716.5, "LDA": 778.7, "one-shot HSE06": 716.4, "HSE06": 715.0}, {"member": "monoclinic (P2₁/c), (100)", "r²SCAN+rVV10": 900.1, "r²SCAN": 844.5, "PBEsol": 754.7, "LDA": 810.1, "one-shot HSE06": 770.4, "HSE06": 768.6}, {"member": "polar orthorhombic (Pca2₁), (001)", "note": "It has left its phase, as it was cut, and its middle fits the monoclinic (P2₁/c) crystal.", "r²SCAN+rVV10": 909.5, "r²SCAN": 853.7, "PBEsol": 781.7, "LDA": 845.7, "one-shot HSE06": 780.0, "HSE06": 778.0}, {"member": "polar orthorhombic (Pca2₁), (010)", "note": "The bare film that its change counts from is only metastable, 0.44 J/m² over one that has left the phase, in r²SCAN+rVV10.", "r²SCAN+rVV10": 980.0, "r²SCAN": 938.5, "PBEsol": 839.4, "LDA": 877.1, "one-shot HSE06": 870.3, "HSE06": 868.5}, {"member": "polar orthorhombic (Pca2₁), (100)", "note": "The bare film that its change counts from is only metastable, 0.06 J/m² over one that has left the phase, in r²SCAN+rVV10.", "r²SCAN+rVV10": 922.3, "r²SCAN": 879.1, "PBEsol": 806.8, "LDA": 859.0, "one-shot HSE06": 810.2, "HSE06": 808.2}, {"member": "tetragonal (P4₂/nmc), (001)", "note": "A film that we count as having left this phase is 0.11 J/m² lower in r²SCAN+rVV10. Any faces with which it leaves its phase are passed over, so its faces needn't be those that it has at other thicknesses. The bare film that its change counts from is only metastable, 0.19 J/m² over one that has left the phase, in r²SCAN+rVV10.", "r²SCAN+rVV10": 959.3, "r²SCAN": 918.1, "PBEsol": 862.3, "LDA": 909.9, "one-shot HSE06": 862.2, "HSE06": 859.6}, {"member": "tetragonal (P4₂/nmc), (110)", "note": "A film that we count as having left this phase is 0.53 J/m² lower in r²SCAN+rVV10. Any faces with which it leaves its phase are passed over, so its faces needn't be those that it has at other thicknesses.", "r²SCAN+rVV10": 1044.2, "r²SCAN": 1001.2, "PBEsol": 919.4, "LDA": 974.8, "one-shot HSE06": 933.5, "HSE06": 930.8}], "agreement": {"margin": 3.0, "all methods": {"on_each_member's_sign": {"agree": 9, "disagree": 0}, "on_each_pair's_order": {"agree": 33, "disagree": 3}}, "r²SCAN against r²SCAN+rVV10": {"on_each_member's_sign": {"agree": 9, "disagree": 0}, "on_each_pair's_order": {"agree": 36, "disagree": 0}, "mean_difference": -47.8, "mean_absolute_difference_as_percent_of_the_mean_size": 5.1, "mean_absolute_difference_in_changes_between_members_as_percent_of_their_mean_size": 12.1}, "PBEsol against r²SCAN+rVV10": {"on_each_member's_sign": {"agree": 9, "disagree": 0}, "on_each_pair's_order": {"agree": 33, "disagree": 3}, "mean_difference": -127.0, "mean_absolute_difference_as_percent_of_the_mean_size": 13.5, "mean_absolute_difference_in_changes_between_members_as_percent_of_their_mean_size": 24.5}, "LDA against r²SCAN+rVV10": {"on_each_member's_sign": {"agree": 9, "disagree": 0}, "on_each_pair's_order": {"agree": 33, "disagree": 3}, "mean_difference": -73.1, "mean_absolute_difference_as_percent_of_the_mean_size": 7.8, "mean_absolute_difference_in_changes_between_members_as_percent_of_their_mean_size": 33.1}, "one-shot HSE06 against r²SCAN+rVV10": {"on_each_member's_sign": {"agree": 9, "disagree": 0}, "on_each_pair's_order": {"agree": 35, "disagree": 0, "too_close_to_tell": 1}, "mean_difference": -117.0, "mean_absolute_difference_as_percent_of_the_mean_size": 12.5, "mean_absolute_difference_in_changes_between_members_as_percent_of_their_mean_size": 21.0}, "HSE06 against r²SCAN+rVV10": {"on_each_member's_sign": {"agree": 9, "disagree": 0}, "on_each_pair's_order": {"agree": 35, "disagree": 0, "too_close_to_tell": 1}, "mean_difference": -119.0, "mean_absolute_difference_as_percent_of_the_mean_size": 12.7, "mean_absolute_difference_in_changes_between_members_as_percent_of_their_mean_size": 20.7}}}, {"quantity": "the film's gap, in eV", "methods_and_checks": ["Single points, in VASP unless another code is named, on r²SCAN+rVV10 structures that the learned potential PET-MAD searched, at 0 K with static nuclei. One-shot HSE06 is HSE06's energy and levels on r²SCAN+rVV10's orbitals, without self-consistency. The crystals' ionisation energies in HSE06, one-shot or self-consistent, against 9 from photoemission on oxides and GaN: 7% off on average (our mark is 10%), and 3 are too large in size; the changes between them are 71% off (mark 50%), and 24 of 27 go the right way. This missed our marks. A search with twice the effort, from another seed, found a lower form, by over 0.02 J/m², in 3 of 34 films with an ending or moved ions that keep their phase. The largest gain was 0.09 J/m², or 8% of their mean surface energy. The records give the forms so found, but a film with no such start may have missed as much. With hydrogen on the faces, the levels depend on which of several nearly tied arrangements is lowest. In 33 of our first 94 watered films with several forms, those within 0.1 eV of each other differed by over 0.5 eV in the vacuum's step, and by up to 1.9 eV, or 30% of an ionisation energy. One-shot gaps are wider than self-consistent ones by 10% in TiO2, 32% in CeO2, and within 5% of them in our other compounds that had both."], "members": [{"member": "antipolar orthorhombic (Pbca), (100)", "note": "The bare film that its change counts from is only metastable, 0.37 J/m² over one that has left the phase, in r²SCAN+rVV10.", "r²SCAN+rVV10": 3.69, "one-shot HSE06": 4.67, "HSE06": 4.6}, {"member": "monoclinic (P2₁/c), (001)", "r²SCAN+rVV10": 3.63, "one-shot HSE06": 4.56, "HSE06": 4.45}, {"member": "monoclinic (P2₁/c), (010)", "r²SCAN+rVV10": 4.13, "one-shot HSE06": 5.19, "HSE06": 5.09}, {"member": "monoclinic (P2₁/c), (100)", "r²SCAN+rVV10": 4.0, "one-shot HSE06": 4.97, "HSE06": 4.89}, {"member": "polar orthorhombic (Pca2₁), (001)", "note": "It has left its phase, as it was cut, and its middle fits the monoclinic (P2₁/c) crystal.", "r²SCAN+rVV10": 3.6, "one-shot HSE06": 4.45, "HSE06": 4.31}, {"member": "polar orthorhombic (Pca2₁), (010)", "note": "The bare film that its change counts from is only metastable, 0.44 J/m² over one that has left the phase, in r²SCAN+rVV10.", "r²SCAN+rVV10": 3.67, "one-shot HSE06": 4.64, "HSE06": 4.57}, {"member": "polar orthorhombic (Pca2₁), (100)", "note": "The bare film that its change counts from is only metastable, 0.06 J/m² over one that has left the phase, in r²SCAN+rVV10.", "r²SCAN+rVV10": 3.45, "one-shot HSE06": 4.44, "HSE06": 4.34}, {"member": "tetragonal (P4₂/nmc), (001)", "note": "A film that we count as having left this phase is 0.11 J/m² lower in r²SCAN+rVV10. Any faces with which it leaves its phase are passed over, so its faces needn't be those that it has at other thicknesses. The bare film that its change counts from is only metastable, 0.19 J/m² over one that has left the phase, in r²SCAN+rVV10.", "r²SCAN+rVV10": 2.93, "one-shot HSE06": 3.89, "HSE06": 3.81}, {"member": "tetragonal (P4₂/nmc), (110)", "note": "A film that we count as having left this phase is 0.53 J/m² lower in r²SCAN+rVV10. Any faces with which it leaves its phase are passed over, so its faces needn't be those that it has at other thicknesses.", "r²SCAN+rVV10": 3.31, "one-shot HSE06": 4.33, "HSE06": 4.25}], "agreement": {"margin": 0.05, "all methods": {"on_each_member's_sign": {"agree": 9, "disagree": 0}, "on_each_pair's_order": {"agree": 32, "disagree": 0, "too_close_to_tell": 4}}, "one-shot HSE06 against r²SCAN+rVV10": {"on_each_member's_sign": {"agree": 9, "disagree": 0}, "on_each_pair's_order": {"agree": 32, "disagree": 0, "too_close_to_tell": 4}, "mean_difference": 0.97, "mean_absolute_difference_as_percent_of_the_mean_size": 26.9, "mean_absolute_difference_in_changes_between_members_as_percent_of_their_mean_size": 15.9}, "HSE06 against r²SCAN+rVV10": {"on_each_member's_sign": {"agree": 9, "disagree": 0}, "on_each_pair's_order": {"agree": 32, "disagree": 0, "too_close_to_tell": 4}, "mean_difference": 0.878, "mean_absolute_difference_as_percent_of_the_mean_size": 24.4, "mean_absolute_difference_in_changes_between_members_as_percent_of_their_mean_size": 19.3}}}, {"quantity": "the crystal's ionisation energy through the film's faces, as their mean, in eV", "methods_and_checks": ["Single points, in VASP unless another code is named, on r²SCAN+rVV10 structures that the learned potential PET-MAD searched, at 0 K with static nuclei. One-shot HSE06 is HSE06's energy and levels on r²SCAN+rVV10's orbitals, without self-consistency. The crystals' ionisation energies in HSE06, one-shot or self-consistent, against 9 from photoemission on oxides and GaN: 7% off on average (our mark is 10%), and 3 are too large in size; the changes between them are 71% off (mark 50%), and 24 of 27 go the right way. This missed our marks. A search with twice the effort, from another seed, found a lower form, by over 0.02 J/m², in 3 of 34 films with an ending or moved ions that keep their phase. The largest gain was 0.09 J/m², or 8% of their mean surface energy. The records give the forms so found, but a film with no such start may have missed as much. With hydrogen on the faces, the levels depend on which of several nearly tied arrangements is lowest. In 33 of our first 94 watered films with several forms, those within 0.1 eV of each other differed by over 0.5 eV in the vacuum's step, and by up to 1.9 eV, or 30% of an ionisation energy. One-shot gaps are wider than self-consistent ones by 10% in TiO2, 32% in CeO2, and within 5% of them in our other compounds that had both."], "members": [{"member": "antipolar orthorhombic (Pbca), (100)", "note": "The bare film that its change counts from is only metastable, 0.37 J/m² over one that has left the phase, in r²SCAN+rVV10.", "r²SCAN+rVV10": 6.34, "one-shot HSE06": 7.1, "HSE06": 7.02}, {"member": "monoclinic (P2₁/c), (001)", "r²SCAN+rVV10": 5.83, "one-shot HSE06": 6.57, "HSE06": 6.46}, {"member": "monoclinic (P2₁/c), (010)", "r²SCAN+rVV10": 5.75, "one-shot HSE06": 6.49, "HSE06": 6.39}, {"member": "monoclinic (P2₁/c), (100)", "r²SCAN+rVV10": 6.16, "one-shot HSE06": 6.9, "HSE06": 6.83}, {"member": "polar orthorhombic (Pca2₁), (001)", "note": "It has left its phase, as it was cut, and its middle fits the monoclinic (P2₁/c) crystal."}, {"member": "polar orthorhombic (Pca2₁), (010)", "note": "The bare film that its change counts from is only metastable, 0.44 J/m² over one that has left the phase, in r²SCAN+rVV10.", "r²SCAN+rVV10": 6.23, "one-shot HSE06": 6.99, "HSE06": 6.91}, {"member": "polar orthorhombic (Pca2₁), (100)", "note": "The bare film that its change counts from is only metastable, 0.06 J/m² over one that has left the phase, in r²SCAN+rVV10.", "r²SCAN+rVV10": 5.91, "one-shot HSE06": 6.66, "HSE06": 6.56}, {"member": "tetragonal (P4₂/nmc), (001)", "note": "A film that we count as having left this phase is 0.11 J/m² lower in r²SCAN+rVV10. Any faces with which it leaves its phase are passed over, so its faces needn't be those that it has at other thicknesses. The bare film that its change counts from is only metastable, 0.19 J/m² over one that has left the phase, in r²SCAN+rVV10.", "r²SCAN+rVV10": 6.45, "one-shot HSE06": 7.16, "HSE06": 7.15}, {"member": "tetragonal (P4₂/nmc), (110)", "note": "A film that we count as having left this phase is 0.53 J/m² lower in r²SCAN+rVV10. Any faces with which it leaves its phase are passed over, so its faces needn't be those that it has at other thicknesses.", "r²SCAN+rVV10": 6.13, "one-shot HSE06": 6.84, "HSE06": 6.77}], "agreement": {"margin": 0.05, "all methods": {"on_each_member's_sign": {"agree": 8, "disagree": 0}, "on_each_pair's_order": {"agree": 27, "disagree": 0, "too_close_to_tell": 1}}, "one-shot HSE06 against r²SCAN+rVV10": {"on_each_member's_sign": {"agree": 8, "disagree": 0}, "on_each_pair's_order": {"agree": 27, "disagree": 0, "too_close_to_tell": 1}, "mean_difference": 0.739, "mean_absolute_difference_as_percent_of_the_mean_size": 12.1, "mean_absolute_difference_in_changes_between_members_as_percent_of_their_mean_size": 7.5}, "HSE06 against r²SCAN+rVV10": {"on_each_member's_sign": {"agree": 8, "disagree": 0}, "on_each_pair's_order": {"agree": 27, "disagree": 0, "too_close_to_tell": 1}, "mean_difference": 0.661, "mean_absolute_difference_as_percent_of_the_mean_size": 10.8, "mean_absolute_difference_in_changes_between_members_as_percent_of_their_mean_size": 9.8}}}, {"quantity": "the energy of the change from the bare film, against free NH3 and H2O at 0 K, in eV for each (O replaced by NH)", "methods_and_checks": ["Single points, in VASP unless another code is named, on r²SCAN+rVV10 structures that the learned potential PET-MAD searched, at 0 K with static nuclei. One-shot HSE06 is HSE06's energy and levels on r²SCAN+rVV10's orbitals, without self-consistency. It hasn't been checked against measurements. A search with twice the effort, from another seed, found a lower form, by over 0.02 J/m², in 3 of 34 films with an ending or moved ions that keep their phase. The largest gain was 0.09 J/m², or 8% of their mean surface energy. The records give the forms so found, but a film with no such start may have missed as much."], "members": [{"member": "antipolar orthorhombic (Pbca), (100)", "note": "The bare film that its change counts from is only metastable, 0.37 J/m² over one that has left the phase, in r²SCAN+rVV10.", "r²SCAN+rVV10": 0.892, "r²SCAN": 0.922, "PBEsol": 0.765, "LDA": 0.734, "one-shot HSE06": 0.807, "HSE06": 0.804}, {"member": "monoclinic (P2₁/c), (001)", "r²SCAN+rVV10": 1.018, "r²SCAN": 1.059, "PBEsol": 0.909, "LDA": 0.881, "one-shot HSE06": 0.954, "HSE06": 0.952}, {"member": "monoclinic (P2₁/c), (010)", "r²SCAN+rVV10": 1.034, "r²SCAN": 1.075, "PBEsol": 0.934, "LDA": 0.911, "one-shot HSE06": 0.971, "HSE06": 0.968}, {"member": "monoclinic (P2₁/c), (100)", "r²SCAN+rVV10": 0.831, "r²SCAN": 0.866, "PBEsol": 0.723, "LDA": 0.703, "one-shot HSE06": 0.761, "HSE06": 0.759}, {"member": "polar orthorhombic (Pca2₁), (010)", "note": "The bare film that its change counts from is only metastable, 0.44 J/m² over one that has left the phase, in r²SCAN+rVV10.", "r²SCAN+rVV10": 0.892, "r²SCAN": 0.922, "PBEsol": 0.765, "LDA": 0.735, "one-shot HSE06": 0.807, "HSE06": 0.804}, {"member": "polar orthorhombic (Pca2₁), (100)", "note": "The bare film that its change counts from is only metastable, 0.06 J/m² over one that has left the phase, in r²SCAN+rVV10.", "r²SCAN+rVV10": 1.066, "r²SCAN": 1.111, "PBEsol": 0.953, "LDA": 0.924, "one-shot HSE06": 1.008, "HSE06": 1.005}, {"member": "tetragonal (P4₂/nmc), (001)", "note": "A film that we count as having left this phase is 0.11 J/m² lower in r²SCAN+rVV10. Any faces with which it leaves its phase are passed over, so its faces needn't be those that it has at other thicknesses. The bare film that its change counts from is only metastable, 0.19 J/m² over one that has left the phase, in r²SCAN+rVV10.", "r²SCAN+rVV10": 1.087, "r²SCAN": 1.133, "PBEsol": 1.037, "LDA": 0.999, "one-shot HSE06": 1.063, "HSE06": 1.06}, {"member": "tetragonal (P4₂/nmc), (110)", "note": "A film that we count as having left this phase is 0.53 J/m² lower in r²SCAN+rVV10. Any faces with which it leaves its phase are passed over, so its faces needn't be those that it has at other thicknesses.", "r²SCAN+rVV10": 0.895, "r²SCAN": 0.938, "PBEsol": 0.793, "LDA": 0.752, "one-shot HSE06": 0.82, "HSE06": 0.817}], "agreement": {"margin": 0.03, "all methods": {"on_each_member's_sign": {"agree": 8, "disagree": 0}, "on_each_pair's_order": {"agree": 22, "disagree": 0, "too_close_to_tell": 6}}, "r²SCAN against r²SCAN+rVV10": {"on_each_member's_sign": {"agree": 8, "disagree": 0}, "on_each_pair's_order": {"agree": 23, "disagree": 0, "too_close_to_tell": 5}, "mean_difference": 0.0389, "mean_absolute_difference_as_percent_of_the_mean_size": 4.0, "mean_absolute_difference_in_changes_between_members_as_percent_of_their_mean_size": 6.6}, "PBEsol against r²SCAN+rVV10": {"on_each_member's_sign": {"agree": 8, "disagree": 0}, "on_each_pair's_order": {"agree": 22, "disagree": 0, "too_close_to_tell": 6}, "mean_difference": -0.105, "mean_absolute_difference_as_percent_of_the_mean_size": 10.8, "mean_absolute_difference_in_changes_between_members_as_percent_of_their_mean_size": 22.0}, "LDA against r²SCAN+rVV10": {"on_each_member's_sign": {"agree": 8, "disagree": 0}, "on_each_pair's_order": {"agree": 22, "disagree": 0, "too_close_to_tell": 6}, "mean_difference": -0.135, "mean_absolute_difference_as_percent_of_the_mean_size": 13.9, "mean_absolute_difference_in_changes_between_members_as_percent_of_their_mean_size": 22.1}, "one-shot HSE06 against r²SCAN+rVV10": {"on_each_member's_sign": {"agree": 8, "disagree": 0}, "on_each_pair's_order": {"agree": 23, "disagree": 0, "too_close_to_tell": 5}, "mean_difference": -0.0655, "mean_absolute_difference_as_percent_of_the_mean_size": 6.8, "mean_absolute_difference_in_changes_between_members_as_percent_of_their_mean_size": 18.8}, "HSE06 against r²SCAN+rVV10": {"on_each_member's_sign": {"agree": 8, "disagree": 0}, "on_each_pair's_order": {"agree": 23, "disagree": 0, "too_close_to_tell": 5}, "mean_difference": -0.0683, "mean_absolute_difference_as_percent_of_the_mean_size": 7.1, "mean_absolute_difference_in_changes_between_members_as_percent_of_their_mean_size": 18.8}}}, {"quantity": "the mean surface stress, in N/m", "methods_and_checks": ["Single points, in VASP unless another code is named, on r²SCAN+rVV10 structures that the learned potential PET-MAD searched, at 0 K with static nuclei. One-shot HSE06 is HSE06's energy and levels on r²SCAN+rVV10's orbitals, without self-consistency. It hasn't been checked against measurements. A search with twice the effort, from another seed, found a lower form, by over 0.02 J/m², in 3 of 34 films with an ending or moved ions that keep their phase. The largest gain was 0.09 J/m², or 8% of their mean surface energy. The records give the forms so found, but a film with no such start may have missed as much."], "members": [{"member": "antipolar orthorhombic (Pbca), (100)", "note": "The bare film that its change counts from is only metastable, 0.37 J/m² over one that has left the phase, in r²SCAN+rVV10.", "r²SCAN+rVV10": -3.68}, {"member": "monoclinic (P2₁/c), (001)", "r²SCAN+rVV10": 0.08}, {"member": "monoclinic (P2₁/c), (010)", "r²SCAN+rVV10": -0.23}, {"member": "monoclinic (P2₁/c), (100)", "r²SCAN+rVV10": -1.17}, {"member": "polar orthorhombic (Pca2₁), (001)", "note": "It has left its phase, as it was cut, and its middle fits the monoclinic (P2₁/c) crystal."}, {"member": "polar orthorhombic (Pca2₁), (010)", "note": "The bare film that its change counts from is only metastable, 0.44 J/m² over one that has left the phase, in r²SCAN+rVV10.", "r²SCAN+rVV10": -3.4}, {"member": "polar orthorhombic (Pca2₁), (100)", "note": "The bare film that its change counts from is only metastable, 0.06 J/m² over one that has left the phase, in r²SCAN+rVV10.", "r²SCAN+rVV10": -2.29}, {"member": "tetragonal (P4₂/nmc), (001)", "note": "A film that we count as having left this phase is 0.11 J/m² lower in r²SCAN+rVV10. Any faces with which it leaves its phase are passed over, so its faces needn't be those that it has at other thicknesses. The bare film that its change counts from is only metastable, 0.19 J/m² over one that has left the phase, in r²SCAN+rVV10.", "r²SCAN+rVV10": 0.56}, {"member": "tetragonal (P4₂/nmc), (110)", "note": "A film that we count as having left this phase is 0.53 J/m² lower in r²SCAN+rVV10. Any faces with which it leaves its phase are passed over, so its faces needn't be those that it has at other thicknesses.", "r²SCAN+rVV10": 0.47}]}, {"quantity": "the polar shift in the film's middle, as a percentage of the crystal's", "methods_and_checks": ["Single points, in VASP unless another code is named, on r²SCAN+rVV10 structures that the learned potential PET-MAD searched, at 0 K with static nuclei. One-shot HSE06 is HSE06's energy and levels on r²SCAN+rVV10's orbitals, without self-consistency. It hasn't been checked against measurements. A search with twice the effort, from another seed, found a lower form, by over 0.02 J/m², in 3 of 34 films with an ending or moved ions that keep their phase. The largest gain was 0.09 J/m², or 8% of their mean surface energy. The records give the forms so found, but a film with no such start may have missed as much. With hydrogen on the faces, the levels depend on which of several nearly tied arrangements is lowest. In 33 of our first 94 watered films with several forms, those within 0.1 eV of each other differed by over 0.5 eV in the vacuum's step, and by up to 1.9 eV, or 30% of an ionisation energy."], "members": [{"member": "polar orthorhombic (Pca2₁), (001)", "note": "It has left its phase, as it was cut, and its middle fits the monoclinic (P2₁/c) crystal."}, {"member": "polar orthorhombic (Pca2₁), (010)", "note": "The bare film that its change counts from is only metastable, 0.44 J/m² over one that has left the phase, in r²SCAN+rVV10.", "r²SCAN+rVV10": 107.0}, {"member": "polar orthorhombic (Pca2₁), (100)", "note": "The bare film that its change counts from is only metastable, 0.06 J/m² over one that has left the phase, in r²SCAN+rVV10.", "r²SCAN+rVV10": 96.0}]}]}